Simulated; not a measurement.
{"formula": "Nd3Ni13B2", "space_group": "P6/mmm", "property": "relaxed structure and ground state", "method": {"name": "AM05", "program": "VASP 6.6.1", "in_general": "The crystal is relaxed with density functional theory in VASP, a plane-wave PAW code, using AM05, a GGA functional, with spin. DFT starts from a learned potential's guess (PET-MAD or PET-OMat) where that lies near the starting structure, and from the starting structure too where the guess goes far. A few collinear magnetic orders are tried wherever a moment survives, and the relaxation keeps the starting symmetry unless such an order lowers it. All this is at 0 K, for perfectly ordered crystals, without zero-point energy, spin–orbit coupling, a Hubbard U or long-range dispersion forces. VASP gives the energies, forces and stresses, and our own optimiser moves the atoms and the cell, with the stress corrected for the finite cutoff.", "caveats": ["Holding 4f in the core can leave false steps in formation energy against La and Lu, which keep it in the valence. We haven't measured them in AM05. A frozen 4f shell overstates the lanthanides' contraction. In our r²SCAN tests against measured cells, insulators' volumes were typically 2% too large with Pr or Nd and 1 to 2% too small with Dy to Tm, against 0.5% too large with Y, La or Lu.", "Our PAW files hold the 4f electrons of Nd in the core, as those of a trivalent ion, so its 4f moments and levels are left out unless a method treats that shell by name."]}, "notes": ["Nd is calculated as trivalent, with its 4f electrons held in the core, so their moment and levels are left out.", "Holding 4f in the core can leave false steps in formation energy against La and Lu, which keep it in the valence. We haven't measured them in AM05. A frozen 4f shell overstates the lanthanides' contraction. In our r²SCAN tests against measured cells, insulators' volumes were typically 2% too large with Pr or Nd and 1 to 2% too small with Dy to Tm, against 0.5% too large with Y, La or Lu."], "values": {"volume_Å3_per_atom": 12.73, "density_g_per_cm3": 8.82, "formation_energy_eV_per_atom": -0.377, "band_gap_eV": 0.0, "magnetic_order_without_4f_moments": "ferromagnetic", "net_spin_moment_without_4f_moments_μB_per_formula_unit": 1.02, "largest_atomic_spin_moment_without_4f_moments_μB": 0.22}, "structure": {"cell": {"a": 4.95, "c": 10.801}, "sites": [["Nd", "1a", 0, 0, 0], ["Nd", "2e", 0, 0, 0.328], ["Ni", "3g", 0.5, 0, 0.5], ["Ni", "4h", "1/3", "2/3", 0.3191], ["Ni", "6i", 0.5, 0, 0.1335], ["B", "2c", "1/3", "2/3", 0]], "relaxed_in": "AM05", "starting_structure": "a measured one from the Crystallography Open Database", "before_relaxation": {"space_group": "P6/mmm", "cell": {"a": 5.005, "c": 10.904}, "sites": [["Nd", "1a", 0, 0, 0], ["Nd", "2e", 0, 0, 0.328], ["Ni", "3g", 0.5, 0, 0.5], ["Ni", "4h", "1/3", "2/3", 0.323], ["Ni", "6i", 0.5, 0, 0.134], ["B", "2c", "1/3", "2/3", 0]]}}, "measured": ["Measured at an unlisted temperature: a = 5.005 Å and c = 10.904 Å (Dopovidi Akademii Nauk Ukrains'koi RSR, Seriya A: Fiziko-Matematichni Ta Tekhnichni Nauki 43, 87, 1981; COD 1510785). The relaxed volume is 3.1% smaller. In the measured cell, the relaxed fractional coordinates put every atom within 0.05 Å of its measured place."], "notes_on_the_results": {"notes": ["Relaxed Nd₃Ni₁₃B₂: space group P6/mmm, 18 atoms in the primitive cell, 12.73 Å³ per atom, 8.82 g/cm³", "Neighbours: Nd1 has 6 B at 2.86 Å, 12 Ni at 2.86 Å and 2 Nd at 3.54 Å. Nd2 has 18 Ni (6 at 2.86, 6 at 3.09 and 6 at 3.25 Å) and 2 Nd at 3.54 and 3.72 Å. Ni1 has 8 Ni (4 at 2.42 and 4 at 2.47 Å) and 4 Nd at 3.09 Å [icosahedron]. Ni2 has 9 Ni (3 at 2.42, 3 at 2.46 and 3 at 2.86 Å) and 3 Nd at 2.86 Å. Ni3 has 2 B at 2.03 Å (89° apart), 6 Ni (2 at 2.46 and 4 at 2.47 Å) and 4 Nd (2 at 2.86 and 2 at 3.25 Å) [1 more Ni at 2.88 Å]. B has 6 Ni at 2.03 Å and 3 Nd at 2.86 Å [BNi₆Nd₃ tricapped trigonal prism].", "Formation energy: −0.377 eV per atom, from double hcp Nd (space group P6_3/mmc), ferromagnetic fcc Ni (space group Fm-3m) and α-rhombohedral B (space group R-3m).", "Magnetism: undecided, since the lowest states are too close to rank with confidence. One has opposed spins and no net moment, and the results here are for another, which is ferromagnetic, with a net moment of 1.02 μB per formula unit (μ₀M = 0.052 T). The moments within atomic spheres, whose radii are about 0.4 of each atom's shortest bond and so grow with it, are Ni1 0.22, Ni2 0.12 μB. DFT often gives a metal weak moments that the real one lacks, so these may not be real. Nd's 4f moment is left out, since its 4f electrons are held in the core.", "No state is clearly lower than this one, of those found from six collinear starts. On the structure relaxed from parallel spins, rougher runs with fewer k-points give the states these energies in meV per magnetic atom, by the share of Ni1–Ni1 pairs that are opposed: all at 10.80 Å, −0.4; parallel, 0; no moments, +1.6. With the full k-points, and relaxed only where that promised a gain, the best other state lies 0.6 meV per magnetic atom lower. That is within these runs' error, and here parallel spins are shown. The atoms that count as magnetic here are 54% of the Ni.", "Band gap (AM05): none, so it is a metal. The density of states at the Fermi level, averaged over about 0.1 eV, is 0.76 per eV per atom. Its spin polarisation is 42%, in favour of the minority spin."]}, "run_times": {"this_calculation": ["The learned potential PET-OMat, first guess at the structure, which DFT may not use (18 atoms): 7 s on 4 vCPUs (AMD EPYC).", "VASP, AM05 single point, 11 runs: from 61 s (18 atoms, 147 k-points, light settings) to 30 min (36 atoms, 128 k-points, spin-polarised) on 32 vCPUs, summing to 99 min.", "The learned potential PET-OMat, finite-difference Hessian to precondition DFT's relaxation (18 atoms): 11 s on 4 vCPUs (AMD EPYC).", "VASP, AM05 relaxation (18 atoms, 108 k-points, spin-polarised, 3 steps): 11 min on 32 vCPUs (AMD EPYC).", "VASP, AM05 single point with band energies (18 atoms, 256 k-points, bands at 72 k-points, spin-polarised): 16 min on 32 vCPUs (AMD EPYC).", "Together these used 68 vCPU-hours."]}}